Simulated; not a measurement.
{"formula": "BAs", "space_group": "F-43m", "property": "a dopant's or impurity's charge states, levels and formation energy", "of": {"defect": "Nb on B's site"}, "series": ["Guests on B's site in BAs (F-43m)", "Nb on B's site in different crystals"], "results": {"r²SCAN": {"method": {"name": "r²SCAN supercell at one k-point, searched from several starting structures in PBEsol, with more supplied afterwards, corrected for its size, and set against HSE06's band edges, with the energies of the states that are stable or nearly so from a larger supercell of 128 atoms at four k-points", "program": "VASP 6.6.1 for the supercells and the alignment of the band edges, and our DFT code for the host's permittivities, gap in HSE06 and competing phases, with our own scripts for the search, the relaxations and the size correction", "known_error": "As it's run here, against 33 measured levels of 4d and 5d metals on a site (21 in Si or Ge), this method was 0.18 eV off on average, or 14% of the gap (35% at worst), and mostly too high, where guessing mid-gap is 26% off. Any that it didn't find in the gap (5) count as at its edge. That passed our mark. The tests of the method as it's run here weren't blind: the calculation, and our rules for which values count, were refined after results on those cases had been seen, though nothing was fitted to them. Formation energies were checked only for 8 interstitial 3d metals in Si, and were 0.43 eV (16%) from measured ones on average, and mostly too low.", "formation_energies": "They are VASP's, all lowered by 0.04 eV, which is our DFT code's difference from it on single points at a charge of 0, each with its own elements. That is because VASP's PAW files here are lighter."}, "values": {"host_band_gap_in_HSE06_eV": 1.83, "stable_charges": [2, 1, 0, -1, -2], "transition_levels": [{"charges": "+2/+1", "above_valence_band_eV": 0.06, "below_conduction_band_eV": 1.76}, {"charges": "+1/0", "above_valence_band_eV": 0.46, "below_conduction_band_eV": 1.37}, {"charges": "0/-1", "above_valence_band_eV": 1.47, "below_conduction_band_eV": 0.36}, {"charges": "-1/-2", "above_valence_band_eV": 1.79, "below_conduction_band_eV": 0.04}], "formation_energy_with_fermi_level_at_valence_band_top_eV": {"+2": 5.47, "+1": 5.53, "0": 5.99, "-1": 7.46, "-2": 9.25, "-3": 12.01}, "formation_energy_with_fermi_level_in_mid_gap_eV": 5.99, "growth_for_these_energies": {"favours_the_defect": "most", "chemical_potentials_from_elements_at_0_K_eV": {"Nb": -1.86, "B": -0.24}, "in_equilibrium_with": ["the phases into which the crystal would decompose, in its place", "elemental As", "solid B₆As from the Materials Project", "solid Nb₅B₁₂ from our own calculations"]}, "unpaired_electrons": {"+2": 0, "+1": 1, "0": 2, "-1": 1, "-2": 0}}, "bader_charges": {"method": "Bader's partition of r²SCAN's density in our DFT code, on VASP's structures and spins, in units of e. They are usually much smaller than formal charges.", "by_the_cell's_charge": {"+2": {"guest": 1.32, "atom_that_it_replaces": 0.21, "nearest_neighbours": [{"element": "B", "count": 3, "mean_charge": 0.04, "in_the_perfect_crystal": 0.21}, {"element": "As", "count": 4, "mean_charge": -0.39, "in_the_perfect_crystal": -0.21}]}, "+1": {"guest": 1.24, "atom_that_it_replaces": 0.21, "nearest_neighbours": [{"element": "B", "count": 3, "mean_charge": -0.15, "in_the_perfect_crystal": 0.21}, {"element": "As", "count": 6, "mean_charge": -0.27, "in_the_perfect_crystal": -0.21}]}, "0": {"guest": 1.01, "atom_that_it_replaces": 0.21, "nearest_neighbours": [{"element": "As", "count": 4, "mean_charge": -0.47, "in_the_perfect_crystal": -0.21}]}, "−1": {"guest": 1.07, "atom_that_it_replaces": 0.21, "nearest_neighbours": [{"element": "B", "count": 3, "mean_charge": -0.11, "in_the_perfect_crystal": 0.21}, {"element": "As", "count": 4, "mean_charge": -0.31, "in_the_perfect_crystal": -0.21}]}, "−2": {"guest": 1.0, "atom_that_it_replaces": 0.21, "nearest_neighbours": [{"element": "B", "count": 3, "mean_charge": -0.09, "in_the_perfect_crystal": 0.21}, {"element": "As", "count": 5, "mean_charge": -0.35, "in_the_perfect_crystal": -0.21}]}}}, "second_code": {"method": "Our DFT code repeated the stable states in r²SCAN as single points on VASP's structures and spins, with its own PAW files and its own energies of the elements. It then searched each for a lower electronic state, with the spin free and the atoms held. The structures, the band edges, any change in a larger supercell and any hydrogen-like estimate are taken from the first calculation, so those aren't checked.", "levels_above_valence_band": {"(+2/+1)": {"VASP_eV": 0.06, "dft_eV": 0.09, "difference_as_percent_of_the_gap": 1.3}, "(+1/0)": {"VASP_eV": 0.46, "dft_eV": 0.44, "difference_as_percent_of_the_gap": -1.0}, "(0/−1)": {"VASP_eV": 1.47, "dft_eV": 1.47, "difference_as_percent_of_the_gap": 0.1}, "(−1/−2)": {"VASP_eV": 1.79, "dft_eV": 1.77, "difference_as_percent_of_the_gap": -1.1}}, "formation_energy_from_the_elements_in_mid_gap": {"VASP_eV": 4.42, "dft_eV": 4.38, "difference_as_percent": -1.0}, "search_by_charge": {"+2": "It found no state more than 0.05 eV lower.", "+1": "It found no state more than 0.05 eV lower.", "0": "It found no state more than 0.05 eV lower.", "−1": "It found no state more than 0.05 eV lower.", "−2": "It found no state more than 0.05 eV lower."}}, "g0w0": {"method": "Our DFT code ran G₀W₀ from r²SCAN, without spin–orbit coupling, on the host's own cell, with a k-mesh of 5×5×5, and on the defect's closed shells, with the supercell's 54 sites and one k-point. A closed shell's quasiparticle gives the level with the atoms held, and our own code corrects that for the cell's size, taking its charge as a point. VASP's energy of the relaxation that follows is added where an electron leaves, and subtracted where one arrives. A level that takes several electrons at once is the mean of its steps. These levels weren't converged in the cell's size or checked against measurements, and a d or f level can depend strongly on the functional from which G₀W₀ starts.", "host's_gap_eV": 2.01, "levels": {"(+2/+1)": {"r²SCAN's_level_as_percent_of_HSE06's_gap": 4, "G₀W₀'s_level_above_its_valence_band_eV": 0.12, "as_percent_of_its_gap": 6, "steps": [{"from_charge": 2, "to_charge": 1, "G₀W₀'s_level_with_the_atoms_held_eV": 0.46, "r²SCAN's_relaxation_energy_eV": 0.17, "change_in_a_larger_supercell_eV": -0.17}]}, "(−1/−2)": {"r²SCAN's_level_as_percent_of_HSE06's_gap": 98, "G₀W₀'s_level_above_its_valence_band_eV": 2.05, "as_percent_of_its_gap": 102, "steps": [{"from_charge": -2, "to_charge": -1, "G₀W₀'s_level_with_the_atoms_held_eV": 2.1, "r²SCAN's_relaxation_energy_eV": 0.06, "change_in_a_larger_supercell_eV": -0.11}]}}}}, "HSE06": {"method": {"name": "HSE06 supercell at one k-point, with the atoms relaxed from where r²SCAN left them after a search in PBEsol, and from the structures that were supplied afterwards, and corrected for its size, with r²SCAN's changes of energy in a larger supercell of 128 atoms at four k-points", "program": "Our DFT code, after the semilocal runs in VASP 6.6.1, with our own scripts for the search, the relaxations and the size correction", "known_error": "As it's run here, against 33 measured levels of 4d and 5d metals on a site (21 in Si or Ge), this method was 0.12 eV off on average, or 10% of the gap (32% at worst), and mostly too high, where guessing mid-gap is 26% off. Any that it didn't find in the gap (6) count as at its edge. That passed our mark. The tests of the method as it's run here weren't blind: the calculation, and our rules for which values count, were refined after results on those cases had been seen, though nothing was fitted to them."}, "values": {"host_band_gap_eV": 1.83, "stable_charges": [2, 1, 0, -1, -2], "transition_levels": [{"charges": "+2/+1", "above_valence_band_eV": 0.03, "below_conduction_band_eV": 1.8}, {"charges": "+1/0", "above_valence_band_eV": 0.38, "below_conduction_band_eV": 1.45}, {"charges": "0/-1", "above_valence_band_eV": 1.5, "below_conduction_band_eV": 0.33}, {"charges": "-1/-2", "above_valence_band_eV": 1.7, "below_conduction_band_eV": 0.13}]}}, "DD-RSH-CAM": {"method": {"name": "DD-RSH-CAM supercell at one k-point, with the atoms relaxed from where r²SCAN left them after a search in PBEsol, and from the structures that were supplied afterwards, and corrected for its size, with r²SCAN's changes of energy in a larger supercell of 128 atoms at four k-points", "program": "Our DFT code, after the semilocal runs in VASP 6.6.1, with our own scripts for the search, the relaxations and the size correction", "known_error": "As it's run here, against 31 measured levels of 4d and 5d metals on a site (21 in Si or Ge), this method was 0.17 eV off on average, or 13% of the gap (32% at worst), and mostly too high, where guessing mid-gap is 25% off. Any that it didn't find in the gap (6) count as at its edge. That passed our mark. It gave no value for 2 more. The tests of the method as it's run here weren't blind: the calculation, and our rules for which values count, were refined after results on those cases had been seen, though nothing was fitted to them."}, "values": {"host_band_gap_eV": 1.79, "stable_charges": [1, 0, -1, -2], "transition_levels": [{"charges": "+1/0", "above_valence_band_eV": 0.49, "below_conduction_band_eV": 1.3}, {"charges": "0/-1", "above_valence_band_eV": 1.36, "below_conduction_band_eV": 0.43}, {"charges": "-1/-2", "above_valence_band_eV": 1.73, "below_conduction_band_eV": 0.06}]}}}, "formation_energy_from_the_elements_in_mid_gap": {"about": "The guest comes from its element at 0 K, and any atom that it replaces returns to its own, so no compound limits their chemical potentials. The Fermi level is in the middle of HSE06's gap, and each method has its own lowest charge there. The elements have r²SCAN's structures and magnetic orders in each method, but for weak moments and moves worth under 0.05 eV, and any change that r²SCAN found in a larger supercell is added in each. Unless it's noted otherwise, the r²SCAN and rev-vdW-DF2 values are VASP's, shifted by our DFT code's difference from it on single points in r²SCAN. The HSE06 value comes from the same code and supercells as its levels, with no dispersion forces. The rev-vdW-DF2 value comes from single points in VASP on r²SCAN's structures and spins, at each charge within 0.5 eV of the lowest in r²SCAN. HSE06's and rev-vdW-DF2's formation energies haven't been checked against measurements. The charge in mid-gap is 0 in r²SCAN, 0 in HSE06, +1 in rev-vdW-DF2. HSE06's value rests on elemental Nb, and a hybrid is poorly suited to a metal with partly filled d bands.", "r²SCAN": {"program": "VASP, shifted towards our DFT code", "charge": 0, "energy_eV": 4.38}, "HSE06": {"program": "our DFT code", "charge": 0, "energy_eV": 4.33, "by_charge_with_fermi_level_at_valence_band_top_eV": {"+2": 3.92, "+1": 3.95, "0": 4.33, "−1": 5.84, "−2": 7.54}}, "rev-vdW-DF2": {"program": "VASP, shifted towards our DFT code", "charge": 1, "energy_eV": 4.59}, "agreement": {"on_the_sign": "they agree", "spread_eV": 0.26, "spread_as_percent_of_the_mean_size": 6}}, "explaining_quantities": {"about": "These are for the first supercell, and the charges that came out stable, except those whose energy is only an estimate. Each functional relaxes from the last one's structure, and stops once it's predicted to gain under 8 meV more (16 in r²SCAN, after its first step), so distances may be a few hundredths of an Å off its own minimum, or still the last one's. One k-point can split bonds that should be equal, by as much as 6% for a soft centre in a narrow gap, and so a splitting of that size doesn't show a real distortion. A guest's move off its site may be false too. Orbitals are Kohn–Sham ones at the supercell's one k-point, which misses the band edges, and count from that functional's own valence-band top with no correction for the cell's charge, so they aren't transition levels. The nearest atoms needn't all be bonded.", "host_band_edges_on_r²SCAN's_structure_with_the_mean_potentials_aligned": {"r²SCAN": {"valence_band_top_eV": 0.0, "conduction_band_bottom_eV": 1.37}, "HSE06": {"valence_band_top_eV": -0.3, "conduction_band_bottom_eV": 1.52}}, "host_static_permittivity_in_r²SCAN_principal_values": [9.4, 9.4, 9.4], "r²SCAN": {"moments_and_shares": "within VASP's atomic spheres", "nearest_atoms_of_the_replaced_atom_Å": {"As": [2.07, 2.07, 2.08, 2.08]}, "by_charge": {"+2": {"nearest_atoms_Å": {"As": [2.34, 2.34, 2.36, 2.84], "B": [2.66, 2.66, 2.74]}, "guest_off_its_site_Å": 0.97, "largest_move_of_a_host_atom_Å": 0.41, "the_cell's_moment_μB": 0, "highest_filled_orbital": {"eV": -0.45, "percent_on_the_guest": 8}, "lowest_empty_orbital": {"eV": 0.72, "percent_on_the_guest": 68}}, "+1": {"nearest_atoms_Å": {"B": [2.17, 2.18, 2.2], "As": [2.46, 2.47, 2.47, 2.6, 2.6, 2.63]}, "guest_off_its_site_Å": 1.97, "largest_move_of_a_host_atom_Å": 0.21, "the_cell's_moment_μB": 1, "moment_on_the_guest_μB": 0.35, "highest_filled_orbital": {"eV": 0.23, "percent_on_the_guest": 34}, "lowest_empty_orbital": {"eV": 0.6, "percent_on_the_guest": 36}}, "0": {"nearest_atoms_Å": {"As": [2.35, 2.35, 2.4, 2.4]}, "guest_off_its_site_Å": 0.18, "largest_move_of_a_host_atom_Å": 0.38, "the_cell's_moment_μB": 2, "moment_on_the_guest_μB": 1.27, "highest_filled_orbital": {"eV": 0.29, "percent_on_the_guest": 72}, "lowest_empty_orbital": {"eV": 1.76, "percent_on_the_guest": 52}}, "-1": {"nearest_atoms_Å": {"B": [2.13, 2.13, 2.24], "As": [2.46, 2.48, 2.49, 2.59, 2.59, 2.62]}, "guest_off_its_site_Å": 2.0, "largest_move_of_a_host_atom_Å": 0.23, "the_cell's_moment_μB": 1, "moment_on_the_guest_μB": 0.28, "highest_filled_orbital": {"eV": 0.87, "percent_on_the_guest": 31}, "lowest_empty_orbital": {"eV": 1.2, "percent_on_the_guest": 31}}, "-2": {"nearest_atoms_Å": {"B": [2.11, 2.12, 2.28], "As": [2.46, 2.52, 2.53, 2.56, 2.57, 2.58]}, "guest_off_its_site_Å": 2.06, "largest_move_of_a_host_atom_Å": 0.22, "the_cell's_moment_μB": 0, "highest_filled_orbital": {"eV": 1.0, "percent_on_the_guest": 28}, "lowest_empty_orbital": {"eV": 1.55, "percent_on_the_guest": 28}}}}, "HSE06": {"moments_and_shares": "Hirshfeld's and Voronoi's, in our DFT code", "nearest_atoms_of_the_replaced_atom_Å": {"As": [2.07, 2.07, 2.08, 2.08]}, "by_charge": {"+2": {"nearest_atoms_Å": {"As": [2.35, 2.36, 2.37, 2.83], "B": [2.65, 2.66, 2.73]}, "guest_off_its_site_Å": 0.97, "largest_move_of_a_host_atom_Å": 0.42, "the_cell's_moment_μB": 0, "highest_filled_orbital": {"eV": -0.51, "percent_on_the_guest": 7}, "lowest_empty_orbital": {"eV": 1.3, "percent_on_the_guest": 52}}, "+1": {"nearest_atoms_Å": {"As": [2.37, 2.37, 2.38, 2.93], "B": [2.59, 2.61, 2.64]}, "guest_off_its_site_Å": 1.12, "largest_move_of_a_host_atom_Å": 0.39, "the_cell's_moment_μB": 1, "moment_on_the_guest_μB": 0.67, "highest_filled_orbital": {"eV": 0.27, "percent_on_the_guest": 49}, "lowest_empty_orbital": {"eV": 1.52, "percent_on_the_guest": 47}}, "0": {"nearest_atoms_Å": {"As": [2.36, 2.36, 2.42, 2.42]}, "guest_off_its_site_Å": 0.2, "largest_move_of_a_host_atom_Å": 0.4, "the_cell's_moment_μB": 2, "moment_on_the_guest_μB": 1.42, "highest_filled_orbital": {"eV": 0.16, "percent_on_the_guest": 60}, "lowest_empty_orbital": {"eV": 2.33, "percent_on_the_guest": 20}}, "-1": {"nearest_atoms_Å": {"B": [2.12, 2.13, 2.24], "As": [2.45, 2.48, 2.49, 2.58, 2.58, 2.6]}, "guest_off_its_site_Å": 2.03, "largest_move_of_a_host_atom_Å": 0.22, "the_cell's_moment_μB": 1, "moment_on_the_guest_μB": 0.28, "highest_filled_orbital": {"eV": 0.94, "percent_on_the_guest": 19}, "lowest_empty_orbital": {"eV": 1.66, "percent_on_the_guest": 18}}, "-2": {"nearest_atoms_Å": {"B": [2.12, 2.14, 2.32], "As": [2.46, 2.53, 2.53, 2.54, 2.54, 2.58]}, "guest_off_its_site_Å": 2.08, "largest_move_of_a_host_atom_Å": 0.28, "the_cell's_moment_μB": 0, "highest_filled_orbital": {"eV": 0.94, "percent_on_the_guest": 17}, "lowest_empty_orbital": {"eV": 2.01, "percent_on_the_guest": 18}}}}, "DD-RSH-CAM": {"moments_and_shares": "Hirshfeld's and Voronoi's, in our DFT code", "nearest_atoms_of_the_replaced_atom_Å": {"As": [2.07, 2.07, 2.08, 2.08]}, "by_charge": {"+1": {"nearest_atoms_Å": {"B": [2.16, 2.17, 2.19], "As": [2.46, 2.48, 2.48, 2.59, 2.59, 2.62]}, "guest_off_its_site_Å": 2.0, "largest_move_of_a_host_atom_Å": 0.2, "the_cell's_moment_μB": 1, "moment_on_the_guest_μB": 0.36, "highest_filled_orbital": {"eV": 0.22, "percent_on_the_guest": 21}, "lowest_empty_orbital": {"eV": 1.12, "percent_on_the_guest": 21}}, "0": {"nearest_atoms_Å": {"As": [2.35, 2.35, 2.42, 2.42]}, "guest_off_its_site_Å": 0.2, "largest_move_of_a_host_atom_Å": 0.4, "the_cell's_moment_μB": 2, "moment_on_the_guest_μB": 1.42, "highest_filled_orbital": {"eV": 0.1, "percent_on_the_guest": 59}, "lowest_empty_orbital": {"eV": 2.3, "percent_on_the_guest": 18}}, "-1": {"nearest_atoms_Å": {"B": [2.12, 2.13, 2.23], "As": [2.46, 2.48, 2.49, 2.57, 2.58, 2.6]}, "guest_off_its_site_Å": 2.03, "largest_move_of_a_host_atom_Å": 0.22, "the_cell's_moment_μB": 1, "moment_on_the_guest_μB": 0.27, "highest_filled_orbital": {"eV": 0.88, "percent_on_the_guest": 18}, "lowest_empty_orbital": {"eV": 1.68, "percent_on_the_guest": 16}}, "-2": {"nearest_atoms_Å": {"B": [2.11, 2.13, 2.29], "As": [2.46, 2.51, 2.52, 2.54, 2.55, 2.58]}, "guest_off_its_site_Å": 2.07, "largest_move_of_a_host_atom_Å": 0.23, "the_cell's_moment_μB": 0, "highest_filled_orbital": {"eV": 0.96, "percent_on_the_guest": 16}, "lowest_empty_orbital": {"eV": 2.02, "percent_on_the_guest": 16}}}}}, "structure": {"host": {"relaxed_in": "r²SCAN", "relaxed_by": "our DFT code", "cell": {"a": 4.784}, "sites": [["B", "4a", 0, 0, 0], ["As", "4c", 0.25, 0.25, 0.25]], "starting_structure": "a measured one from the Crystallography Open Database"}, "defect_in_r²SCAN": {"supercell_vectors_Å": [[-7.177, 0.0, 7.177], [0.0, 7.177, 7.177], [-7.177, 7.177, 0.0]], "the_16_nearest_atoms_from_the_guest_by_charge_Å": {"+2": [["As", 2.06, 0.81, 0.75], ["As", -0.82, -2.07, 0.74], ["As", -0.8, 0.78, -2.08], ["B", 0.55, 1.87, 1.8], ["B", -1.88, -0.56, 1.8], ["B", -1.89, 1.88, -0.62], ["As", 1.61, -1.62, -1.7], ["As", -0.64, 0.63, 3.0], ["As", -0.65, 3.06, 0.57], ["As", -3.08, 0.65, 0.57], ["B", 3.0, -0.59, 1.86], ["B", 0.57, -3.01, 1.85], ["B", 2.99, 1.91, -0.66], ["B", -1.92, -3.0, -0.66], ["B", 0.56, 1.9, -3.05], ["B", -1.91, -0.58, -3.05]], "+1": [["B", 1.27, -1.15, -1.33], ["B", -1.17, 1.26, -1.34], ["B", 1.33, 1.32, 1.16], ["As", 0.05, 0.05, 2.46], ["As", -0.05, -2.47, 0.05], ["As", -2.47, -0.03, 0.03], ["As", 0.08, 2.6, -0.06], ["As", 2.6, 0.08, -0.05], ["As", 0.05, 0.06, -2.63], ["B", 1.26, -3.55, 1.15], ["B", -1.14, 1.27, 3.55], ["B", -3.56, 1.26, 1.15], ["B", 1.27, -1.14, 3.55], ["B", -1.15, -3.56, -1.25], ["B", -3.56, -1.15, -1.26], ["As", -2.32, -2.33, 2.28]], "0": [["As", 1.42, 1.42, 1.22], ["As", -1.42, -1.42, 1.23], ["As", -1.31, 1.31, -1.52], ["As", 1.32, -1.31, -1.52], ["B", -2.44, 0.01, 2.26], ["B", -0.01, 2.44, 2.26], ["B", 2.44, -0.01, 2.26], ["B", 0.01, -2.44, 2.26], ["B", -2.42, 2.42, -0.2], ["B", 2.43, -2.42, -0.2], ["B", -2.42, -2.43, -0.21], ["B", 2.43, 2.43, -0.21], ["B", -2.41, 0.0, -2.6], ["B", 0.0, 2.41, -2.6], ["B", 0.01, -2.41, -2.6], ["B", 2.42, 0.0, -2.6]], "-1": [["B", 1.22, -1.15, -1.3], ["B", -1.2, 1.19, -1.3], ["B", 1.33, 1.33, 1.21], ["As", 0.03, 0.03, 2.46], ["As", -0.09, -2.47, 0.1], ["As", -2.48, -0.06, 0.07], ["As", 0.1, 2.59, 0.01], ["As", 2.59, 0.09, 0.0], ["As", 0.03, 0.03, -2.62], ["B", -1.16, -3.56, -1.21], ["B", 1.25, -3.56, 1.17], ["B", -3.57, -1.16, -1.22], ["B", -3.56, 1.25, 1.17], ["B", 1.26, -1.14, 3.58], ["B", -1.14, 1.26, 3.59], ["As", -2.31, -2.32, 2.3]], "-2": [["B", 1.13, -1.27, -1.26], ["B", -1.32, 1.07, -1.28], ["B", 1.36, 1.34, 1.25], ["As", -0.02, -0.03, 2.46], ["As", -2.52, -0.07, 0.03], ["As", -0.08, -2.52, 0.07], ["As", 0.16, 2.55, 0.07], ["As", 2.57, 0.11, 0.06], ["As", -0.02, -0.03, -2.58], ["B", -3.59, 1.2, 1.19], ["B", -1.16, 1.2, 3.61], ["B", -1.17, 3.61, 1.21], ["B", -1.18, -3.61, -1.19], ["B", -3.6, -1.21, -1.2], ["B", 1.23, -1.18, 3.6], ["B", 1.23, -3.61, 1.18]]}}}, "notes": {"on all the methods": ["Charges from +2 to −4 were calculated, in a supercell of 54 atoms whose images lie 10.1 Å apart. There, at one mean-value k-point, away from Γ, VASP relaxed 97 defect structures with PBEsol, and then, with r²SCAN, the best at each charge that the defect held. A relaxation stops, often at its first step in the second functional, once it is predicted to gain under 4 meV more in the first or 8 meV in the second (16 after its first step), and that gain is counted. One that runs out of steps may have up to 50 meV left. The size correction (after Kumagai and Oba) uses a static permittivity of 9.4. Of the structures in PBEsol, 60 began from random distortions, at charges of +2, +1, 0, −1 and −2. Where PBEsol left other forms near the best there, the lowest few were relaxed in r²SCAN too. Last, two in PBEsol began from the best structure of a nearby charge. That stage found no clearly lower state that is counted. After all that, two more structures were supplied, since other runs of ours suggested a lower state or a further stable charge. At +1 and 0 there were two from an earlier pass of this study's search in PBEsol, at the same charge or the next. Each was relaxed in r²SCAN in the first supercell and, if it was sound there, in the larger one, which decides. That lowered r²SCAN's own state by 0.26 eV at 0. At +1 it gave no clearly lower state that is counted in r²SCAN. No such find was supplied at other charges, whose changes in the larger supercell stay as they were.", "Only the nearest neighbours are listed, so longer bonds may be left out.", "Every value leaves out spin–orbit coupling, which in r²SCAN narrows the host's gap by 0.07 eV (5%).", "The host was relaxed with its symmetry kept. On a coarser k-mesh that both codes took, VASP's gap with the supercell's PAW files differs from our DFT code's in HSE06 by +0.004 eV (+0.2%), and in DD-RSH-CAM by +0.047 eV (+2.6%). The conduction-band bottom is set by our DFT code's gap, so depths below it from VASP's cells would change by as much against VASP's own.", "DD-RSH-CAM's share of exact exchange comes from the electronic permittivity in r²SCAN, and wasn't made self-consistent.", "The search can still miss a lower structure. In 91 settled defects of a random sample, twelve further random starting structures at each charge that they held lowered the least energy at some Fermi level by over 0.1 eV in 11, in r²SCAN's first supercell. The median of those falls was 0.4 eV (17% of the gap), and the largest 1.9 eV. Counting unstable charges too, 27 of 424 states fell by over 0.1 eV. This record's values include no such further random structures.", "To scale any error here, 0.1 eV is 5.5% of this crystal's gap in HSE06. The tests and other runs of ours that the methods' notes cite mostly used earlier builds of the programs."], "on r²SCAN": ["Unless it is said below, a deep level stays put while those edges move, so its depth changes by that edge's shift.", "With r²SCAN, VASP also relaxed the states that are stable or nearly so in a larger supercell, of 128 atoms whose images lie 13.5 Å apart, and corrected them likewise. That changed their energies by +0.15 eV at +2, −0.02 eV at +1, −0.04 eV at +1 with the electron trapped, −0.34 eV at 0, −0.10 eV at −1 and −0.22 eV at −2. In that cell they and the perfect crystal were last relaxed with four k-points in place of one, which by itself changed their energies by up to 0.16 eV, except that a state with a trapped or a widely spread carrier kept one, and takes that change from a state without it. The results include those changes, while the structures and the relaxation that follows a capture are the first cell's. Any other charge takes the change of the nearest one that was repeated without a trapped carrier. Counting from the valence-band top, the first cell alone gave (+2/+1) at 0.23 eV; (+1/0) at 0.78 eV; (0/−1) at 1.24 eV. A still larger cell might move (+2/+1), (+1/0), (0/−1), (−1/−2) and the formation energy by up to as much again, either way.", "At a charge of +2, it has 4 As at 2.34 to 2.84 Å and 3 B at 2.66 to 2.74 Å, where B had 4 As at 2.07 Å, and lies 1.0 Å off the site. At a charge of +1, with one unpaired electron and 47% of the atoms' spin on one Nb, it has 3 B at 2.17 to 2.20 Å and 6 As at 2.46 to 2.63 Å, where B had 4 As at 2.07 Å (of which 1 As is now 4.00 Å away), and lies 2.0 Å off the site. At a charge of 0, with two unpaired electrons and 80% of the atoms' spin on one Nb, it has 4 As at 2.35 to 2.40 Å, where B had 4 As at 2.07 Å. At a charge of −1, with one unpaired electron and 41% of the atoms' spin on one Nb, it has 3 B at 2.13 to 2.24 Å and 4 As at 2.46 to 2.59 Å, where B had 4 As at 2.07 Å (of which 1 As is now 4.00 Å away), and lies 2.0 Å off the site. At a charge of −2, it has 3 B at 2.11 to 2.28 Å and 5 As at 2.46 to 2.57 Å, where B had 4 As at 2.07 Å (of which 1 As is now 4.05 Å away), and lies 2.1 Å off the site.", "These energies put the crystal 23 meV per atom above its competing phases of other formulas, which is within the functional's error, so it is taken as level with them, which narrows the chemical potentials' range or fixes them.", "The atoms then rearrange, by 18.9 amu^½ Å in mass-weighted distance, and give 0.04 eV to phonons. An atom moves by 1.5 Å or more, even to the nearest copy of the final structure. They relax too little within the cell for the phonons' energy to be told from noise. Any error in HSE06's gap passes into these energies. One pair of parabolas doesn't describe so long a move, so the phonons' energy, the Huang–Rhys factor and the barrier can't be trusted. This isn't the light of a transition within Nb's own d or f shells, which wasn't calculated. In our tests of an earlier version of this method in GaN, emission peaks were 0.15 to 0.9 eV too low, or 4 to 26% of its gap. In r²SCAN a larger supercell with four k-points makes the relaxation energy 525% higher. Neither cell's value is known to be right. This capture's own is the first cell's, so it and the distance, Huang–Rhys factor, barrier and emission that go with it can't be trusted. The zero-phonon line doesn't depend on it.", "Where Nb has a partly filled d or f shell, its levels are less sure, since r²SCAN misplaces such a shell. That near the valence-band top, and at so high a charge, (+2/+1) may not lie in the gap at all, given the error of the correction for the cell's size. That near the conduction-band bottom, and at so high a charge, (−1/−2) may not lie in the gap at all, given the error of the correction for the cell's size.", "With the Fermi level at the valence-band top, the formation energy is 15.31 eV at a charge of −4. By these runs that charge is never stable, and in a larger cell the defect may not keep it.", "At a charge of −3, where it isn't stable, the last carriers may be the band's own, which only so small a cell holds near the defect. The level (+2/+1) lies inside r²SCAN's own valence band, and would leave the gap if it moved with that edge to HSE06's. The level (−1/−2) lies inside r²SCAN's own conduction band, and would leave the gap if it moved with that edge to HSE06's.", "The chemical potentials rest on energies at 0 K in r²SCAN, by our DFT code, of the elements, the host and any competing phases, each relaxed within its symmetry and searched for lower magnetic states in small cells. Those phases were picked from lists of known and predicted crystals by earlier calculations and learned potentials' estimates, so one may have been missed. Unmeasured cells that seem to be only the host with a little of the guest weren't counted.", "The potentials depend on a compound of which our lists have no measured structure. If it isn't really so stable, the defect would usually cost less.", "At a charge of +1, −1 and −2 it has moved so far that it is really an interstitial beside a vacancy."], "on HSE06": ["Our DFT code then relaxed the perfect cell and 13 of the defect's structures in HSE06, on the same lattice. The perfect cell's atoms hardly moved. The valence-band top is the perfect cell's highest level, moved by HSE06's step from its k-point to the true top, and the gap of 1.8 eV is HSE06's by our DFT code.", "At each structure's end our DFT code searched for a lower electronic state, with the net spin free. The atoms were held in that search, so it can miss a state that is lower only once they have moved. For the states that count it found none more than 0.03 eV lower.", "Last, this hybrid relaxed the defect straight from each supplied structure. At 0 that gave the state that counts, whose gain on relaxing is from there. At +1 that gave no clearly lower state that is counted.", "With r²SCAN, VASP also relaxed the states that are stable or nearly so in a larger supercell, of 128 atoms whose images lie 13.5 Å apart, and corrected them likewise. That changed their energies by +0.15 eV at +2, −0.02 eV at +1, −0.34 eV at 0, −0.10 eV at −1 and −0.22 eV at −2. In that cell they and the perfect crystal were last relaxed with four k-points in place of one, which by itself changed their energies by up to 0.16 eV, except that a state with a trapped or a widely spread carrier kept one, and takes that change from a state without it. HSE06 wasn't run in that cell, and its energies at those charges are given the same changes. A still larger cell might move a level by up to as much again, either way. Any other charge takes the change of the nearest one that was repeated without a trapped carrier. Where its own electron is spread and not trapped, that state takes the change of the one without it.", "Counting from the valence-band top, the study from r²SCAN's energies, in the same gap, has (+2/+1) at 0.06 eV; (+1/0) at 0.46 eV; (0/−1) at 1.47 eV; (−1/−2) at 1.79 eV.", "At a charge of +2, it has 4 As at 2.35 to 2.83 Å and 3 B at 2.65 to 2.73 Å, where B had 4 As at 2.07 Å, and lies 1.0 Å off the site. At a charge of +1, with one unpaired electron and 66% of the atoms' spin on one Nb, it has 3 As at 2.37 Å and 3 B at 2.59 to 2.64 Å, where B had 4 As at 2.07 Å (of which 1 As is now 2.93 Å away), and lies 1.1 Å off the site. At a charge of 0, with two unpaired electrons and 71% of the atoms' spin on one Nb, it has 4 As at 2.36 to 2.42 Å, where B had 4 As at 2.07 Å. At a charge of −1, with one unpaired electron, it has 3 B at 2.12 to 2.24 Å and 5 As at 2.45 to 2.58 Å, where B had 4 As at 2.07 Å (of which 1 As is now 4.01 Å away), and lies 2.0 Å off the site. At a charge of −2, it has 3 B at 2.12 to 2.32 Å and 6 As at 2.46 to 2.58 Å, where B had 4 As at 2.07 Å (of which 1 As is now 4.06 Å away), and lies 2.1 Å off the site.", "The defect's own relaxation in HSE06 gained 0.01 eV at +2, 0.00 eV at +1, 0.01 eV at 0, 0.01 eV at −1, 0.06 eV at −2, 0.03 eV at −3 and 0.03 eV at −4.", "The atoms then move, by 10.8 amu^½ Å in mass-weighted distance, and give 0.29 eV to phonons. By the forces that set off that motion, the phonons' mean energy is 30 meV. Any error in HSE06's gap passes into these energies. This isn't the light of a transition within Nb's own d or f shells, which wasn't calculated. This hybrid's light, as it's calculated here, wasn't checked against measurement. In r²SCAN a larger supercell with four k-points makes the relaxation energy 525% higher. Neither cell's value is known to be right. This capture's own is the first cell's, so it and the distance, Huang–Rhys factor, barrier and emission that go with it can't be trusted. The zero-phonon line doesn't depend on it.", "Where Nb has a partly filled d or f shell, its levels are less sure, since its starting structures and spins come mostly from semilocal functionals, and a hybrid too can misplace such a shell. That near the valence-band top, and at so high a charge, (+2/+1) may not lie in the gap at all, given the error of the correction for the cell's size. That near the conduction-band bottom, and at so high a charge, (−1/−2) may not lie in the gap at all, given the error of the correction for the cell's size.", "The charge −1 is stable by only 0.10 eV, which is within this method's error, so it may not be stable at all.", "At a charge of −1 and −2 it has moved so far that it is really an interstitial beside a vacancy."], "on DD-RSH-CAM": ["Our DFT code then relaxed the perfect cell and 13 of the defect's structures in DD-RSH-CAM, on the same lattice. The perfect cell's atoms hardly moved. The valence-band top is the perfect cell's highest level, moved by DD-RSH-CAM's step from its k-point to the true top, and the gap of 1.8 eV is DD-RSH-CAM's by our DFT code. DD-RSH-CAM's share of exact exchange falls from 100% at short range to 11% at long range, which is the inverse of the crystal's electronic permittivity, and is half way between at 0.3 Å.", "At each structure's end our DFT code searched for a lower electronic state, with the net spin free. The atoms were held in that search, so it can miss a state that is lower only once they have moved. For the states that count it found none more than 0.03 eV lower.", "Last, this hybrid relaxed the defect straight from each supplied structure. At 0 that gave the state that counts, whose gain on relaxing is from there. At +1 that gave no clearly lower state that is counted.", "With r²SCAN, VASP also relaxed the states that are stable or nearly so in a larger supercell, of 128 atoms whose images lie 13.5 Å apart, and corrected them likewise. That changed their energies by +0.15 eV at +2, −0.02 eV at +1, −0.34 eV at 0, −0.10 eV at −1 and −0.22 eV at −2. In that cell they and the perfect crystal were last relaxed with four k-points in place of one, which by itself changed their energies by up to 0.16 eV, except that a state with a trapped or a widely spread carrier kept one, and takes that change from a state without it. DD-RSH-CAM wasn't run in that cell, and its energies at those charges are given the same changes. A still larger cell might move a level by up to as much again, either way. Any other charge takes the change of the nearest one that was repeated without a trapped carrier. Where its own electron is spread and not trapped, that state takes the change of the one without it.", "As the Fermi level rises through the gap, the defect's charge goes from +1 to 0, then −1, then −2. (+1/0) lies 0.49 eV above the valence-band top and 1.30 eV below the conduction-band bottom. (0/−1) lies 1.36 eV above the valence-band top and 0.43 eV below the conduction-band bottom. (−1/−2) lies 1.73 eV above the valence-band top and 0.06 eV below the conduction-band bottom.", "Counting from the valence-band top, the study from r²SCAN's energies, in HSE06's gap of 1.8 eV, has (+2/+1) at 0.06 eV; (+1/0) at 0.46 eV; (0/−1) at 1.47 eV; (−1/−2) at 1.79 eV.", "At a charge of +1, with one unpaired electron and 35% of the atoms' spin on one Nb, it has 3 B at 2.16 to 2.19 Å and 6 As at 2.46 to 2.62 Å, where B had 4 As at 2.07 Å (of which 1 As is now 4.02 Å away), and lies 2.0 Å off the site. At a charge of 0, with two unpaired electrons and 71% of the atoms' spin on one Nb, it has 4 As at 2.35 to 2.42 Å, where B had 4 As at 2.07 Å. At a charge of −1, with one unpaired electron, it has 3 B at 2.12 to 2.23 Å and 5 As at 2.46 to 2.58 Å, where B had 4 As at 2.07 Å (of which 1 As is now 4.01 Å away), and lies 2.0 Å off the site. At a charge of −2, it has 3 B at 2.11 to 2.29 Å and 5 As at 2.46 to 2.55 Å, where B had 4 As at 2.07 Å (of which 1 As is now 4.04 Å away), and lies 2.1 Å off the site.", "At a charge of +2 it can rearrange, but the best such structure that was found misses being stable by 0.02 eV where it comes nearest: it has 4 As at 2.35 to 2.83 Å and 3 B at 2.65 to 2.73 Å, where B had 4 As at 2.07 Å, and lies 1.0 Å off the site.", "The defect's own relaxation in DD-RSH-CAM gained 0.01 eV at +2, 0.02 eV at +1, 0.00 eV at 0, 0.02 eV at −1, 0.02 eV at −2, 0.02 eV at −3 and 0.02 eV at −4.", "At a charge of +1 the defect can capture an electron from the conduction-band bottom, which frees 1.30 eV. The atoms then rearrange, by 19.1 amu^½ Å in mass-weighted distance, and give 0.01 eV to phonons. An atom moves by 1.5 Å or more, even to the nearest copy of the final structure. They relax too little within the cell for the phonons' energy to be told from noise. Any error in DD-RSH-CAM's gap passes into these energies. One pair of parabolas doesn't describe so long a move, so the phonons' energy, the Huang–Rhys factor and the barrier can't be trusted. This isn't the light of a transition within Nb's own d or f shells, which wasn't calculated. This hybrid's light, as it's calculated here, wasn't checked against measurement. In r²SCAN a larger supercell with four k-points makes the relaxation energy 525% higher. Neither cell's value is known to be right. This capture's own is the first cell's, so it and the distance, Huang–Rhys factor, barrier and emission that go with it can't be trusted. The zero-phonon line doesn't depend on it.", "Where Nb has a partly filled d or f shell, its levels are less sure, since its starting structures and spins come mostly from semilocal functionals, and a hybrid too can misplace such a shell. That near the conduction-band bottom, and at so high a charge, (−1/−2) may not lie in the gap at all, given the error of the correction for the cell's size.", "At a charge of +1, −1 and −2 it has moved so far that it is really an interstitial beside a vacancy."]}, "run_times": ["HSE06 single point, with a search for lower states, in our DFT code, 2 runs (54 atoms): 76 to 150 s each on 8 vCPUs (AMD EPYC).", "HSE06 relaxation, with a search for lower states, in our DFT code, 15 runs (54 atoms): 43 to 1,784 s each on 8 vCPUs (AMD EPYC, Intel Xeon).", "HSE06 band edges of the host in our DFT code (2 atoms): 4 s on 16 vCPUs (AMD EPYC).", "DD-RSH-CAM single point, with a search for lower states, in our DFT code, 2 runs (54 atoms): 85 to 109 s each on 8 vCPUs (AMD EPYC).", "DD-RSH-CAM relaxation, with a search for lower states, in our DFT code, 15 runs (54 atoms): 68 to 2,207 s each on 8 vCPUs (AMD EPYC, Intel Xeon).", "DD-RSH-CAM band edges of the host in our DFT code (2 atoms): 4 s on 16 vCPUs (AMD EPYC).", "HSE06 single point of a reference in our DFT code, 2 runs (1 to 12 atoms): 18 to 20 s each on 8 vCPUs (AMD EPYC).", "r²SCAN single point, with a search for lower states, in our DFT code, 6 runs (54 atoms): 36 to 127 s each on 8 vCPUs (AMD EPYC, Intel Xeon).", "r²SCAN single point of a reference in our DFT code, 2 runs (1 to 12 atoms): 3 to 4 s each on 8 vCPUs (AMD EPYC).", "G₀W₀ of the host in our DFT code (2 atoms): 21 s on 16 vCPUs (Intel Xeon).", "G₀W₀ of a doped supercell in our DFT code, 2 runs (54 atoms): 39 to 45 s each on 16 vCPUs (AMD EPYC)."]}